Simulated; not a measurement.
{"material": "amorphous Ta₀.₆Hf₀.₄O₂.₃ on 4H-SiC", "family": "amorphous insulators on GaN and silicon carbide", "design": {"channel": "4H-SiC", "host": "Ta", "guest": "Hf", "share": 0.4, "nitrogen": 0}, "what": "one cell of amorphous Ta₀.₆Hf₀.₄O₂.₃", "formula": "Hf12Ta18O69", "method": "Quenched from the melt with the learned potential PET-MAD, which also gave the vibrations, and relaxed with its cell in r²SCAN (our DFT code). The gap with vibrations is from one snapshot, so its difference from the gap at rest is noisy. A gap is at Γ. It passes over one filled level for every 20 anions, and up to as many empty ones that are spread over fewer than ten atoms. The optical permittivity is from r²SCAN in VASP.", "check_against_measurements": {"summary": "Barriers for holes were compared with 18 photoemission values from three groups, mostly of simple oxides on GaN. A change of insulator within one group's values was 0.63 eV off, against 1.03 eV for predicting no change, but among the metal oxides alone it was hardly better than predicting no change. Barriers for electrons failed the same check (1.6 eV off, no better than no change), and oxynitrides, the interface's own dipole and the other properties are unchecked.", "properties": {"barrier for holes": {"bar": "missed, with an error in a change of 0.63 eV, where 0.5 was allowed and predicting no change gives 1.03", "least_change_taken_as_resolved": "0.65 eV"}}, "failed": {"barrier for electrons": "an error in a change of 1.63 eV, against a bar of 0.50 and 1.60 for predicting no change"}}, "known_limit": "Against 12 measured cases on GaN and SiC, ten of this method's conduction edges were within about 0.8 eV, as often high as low. MgO's was about 3 eV too low, and that of an oxide of Al and Ti 1.5 eV too high. So a change in the barrier for electrons between insulators was no better than predicting none.", "caveats": ["By our own rule, a cell is partly crystallised if its cations' strongest Bragg peak is over half a perfect crystal's. Glassy ones have 0.15 to 0.4 of it, and some lie between.", "The hybrid's gaps of these glasses can miss those of real films by about 2 eV either way. Silica's is 9.9 eV against a measured 8.9 (Afanas'ev and Stesmans, 2000), and MgO's barriers on GaN are 2.3 eV for holes and 0.1 for electrons, against a measured 1.2 and 2.8 (Supardan and colleagues, 2019)."], "quench_ps": 14.1, "partly_crystallised": false, "density_g_cm3": 7.136, "optical_permittivity_zz": 3.797, "gap_ev": {"r2scan": 4.016, "hse06": 5.103, "dielectric_dependent_pbe0": 5.999, "dielectric_dependent_pbe0_with_vibrations": 5.753}, "cations": {"Hf": {"anions_around": 6.0, "median_bond_angstrom": 2.083}, "Ta": {"anions_around": 5.611, "median_bond_angstrom": 1.963}}, "largest_force_left_ev_angstrom": 0.044, "structure_from_learned_potential": {"lattice_angstrom": [[11.512, 0.0, 0.0], [0.0, 11.512, 0.0], [0.0, 0.0, 11.512]], "sites_fractional": [["Hf", 0.1032, 0.3608, 0.6484], ["Hf", 0.0081, 0.9977, 0.2142], ["Hf", 0.0825, 0.6537, 0.6411], ["Ta", 0.4573, 0.8714, 0.7294], ["Ta", 0.2407, 0.0905, 0.0961], ["O", 0.7602, 0.27, 0.5679], ["O", 0.2929, 0.1389, 0.4268], ["Ta", 0.606, 0.9133, 0.3848], ["O", 0.7469, 0.9906, 0.9163], ["O", 0.0568, 0.496, 0.5309], ["O", 0.8773, 0.9215, 0.1225], ["O", 0.4817, 0.4971, 0.1707], ["O", 0.5446, 0.056, 0.4424], ["Hf", 0.6833, 0.251, 0.2001], ["O", 0.8511, 0.128, 0.7714], ["O", 0.6193, 0.8765, 0.7526], ["O", 0.7186, 0.6241, 0.1793], ["O", 0.6527, 0.8077, 0.0268], ["O", 0.2917, 0.7873, 0.3567], ["O", 0.3778, 0.9133, 0.574], ["O", 0.9089, 0.0584, 0.5119], ["O", 0.3526, 0.3563, 0.369], ["Hf", 0.5077, 0.4365, 0.3309], ["O", 0.2306, 0.1013, 0.6746], ["Ta", 0.6121, 0.1915, 0.5228], ["O", 0.3979, 0.3243, 0.9], ["Ta", 0.2237, 0.258, 0.3246], ["Ta", 0.272, 0.4351, 0.8677], ["O", 0.9598, 0.8815, 0.3586], ["O", 0.5905, 0.542, 0.9592], ["O", 0.6578, 0.089, 0.6484], ["O", 0.1582, 0.4204, 0.2481], ["O", 0.3363, 0.9802, 0.1603], ["O", 0.1441, 0.5125, 0.7445], ["O", 0.2875, 0.4415, 0.0438], ["Ta", 0.8129, 0.5058, 0.2358], ["Ta", 0.8953, 0.9014, 0.511], ["O", 0.8532, 0.8987, 0.6807], ["O", 0.4617, 0.7266, 0.6449], ["O", 0.2977, 0.1185, 0.9463], ["Ta", 0.843, 0.2742, 0.7138], ["O", 0.3684, 0.8141, 0.8482], ["O", 0.6923, 0.1002, 0.1223], ["O", 0.2159, 0.7019, 0.5356], ["Ta", 0.2642, 0.0262, 0.5395], ["Ta", 0.3989, 0.3838, 0.5717], ["Ta", 0.1209, 0.7874, 0.3938], ["O", 0.0835, 0.2963, 0.4052], ["Ta", 0.7425, 0.9891, 0.754], ["O", 0.9421, 0.6242, 0.744], ["O", 0.7378, 0.8749, 0.471], ["Hf", 0.7018, 0.4164, 0.9583], ["O", 0.8875, 0.5738, 0.3645], ["O", 0.4322, 0.5364, 0.4723], ["O", 0.9714, 0.2629, 0.5934], ["O", 0.8486, 0.5167, 0.9482], ["O", 0.1514, 0.1236, 0.2521], ["Ta", 0.2205, 0.7373, 0.8953], ["Ta", 0.138, 0.5158, 0.1038], ["O", 0.786, 0.3736, 0.1176], ["O", 0.3023, 0.2421, 0.1602], ["O", 0.3773, 0.4531, 0.7126], ["O", 0.8992, 0.3693, 0.3316], ["O", 0.9613, 0.378, 0.7771], ["O", 0.6809, 0.4291, 0.3066], ["Hf", 0.4336, 0.3472, 0.0859], ["O", 0.1299, 0.8646, 0.2438], ["Ta", 0.728, 0.9458, 0.0761], ["O", 0.2069, 0.299, 0.783], ["O", 0.9806, 0.5187, 0.1692], ["O", 0.1414, 0.7697, 0.7592], ["O", 0.7251, 0.3455, 0.802], ["O", 0.2475, 0.336, 0.5581], ["O", 0.0908, 0.0388, 0.0636], ["O", 0.4569, 0.2334, 0.6341], ["O", 0.2153, 0.838, 0.0178], ["O", 0.4456, 0.7408, 0.1453], ["O", 0.3066, 0.5969, 0.8875], ["Ta", 0.0315, 0.4758, 0.3637], ["Hf", 0.8946, 0.2168, 0.4249], ["Hf", 0.3488, 0.1758, 0.7912], ["O", 0.6495, 0.9117, 0.2347], ["O", 0.5177, 0.2808, 0.2387], ["O", 0.9165, 0.125, 0.2832], ["O", 0.0968, 0.634, 0.3481], ["O", 0.9987, 0.766, 0.5343], ["O", 0.1068, 0.4298, 0.9517], ["O", 0.44, 0.0324, 0.767], ["Hf", 0.5797, 0.6623, 0.0824], ["Hf", 0.2939, 0.8071, 0.1744], ["O", 0.08, 0.6398, 0.9586], ["Hf", 0.3865, 0.7061, 0.4955], ["O", 0.5953, 0.299, 0.0348], ["Ta", 0.9841, 0.5301, 0.8677], ["O", 0.5527, 0.3448, 0.4863], ["O", 0.1397, 0.9399, 0.4918], ["O", 0.2182, 0.6438, 0.1454], ["O", 0.5175, 0.7845, 0.4028], ["O", 0.7111, 0.1933, 0.378]]}, "structure_after_r2scan": {"lattice_angstrom": [[11.672, 0.028, 0.055], [0.028, 11.239, -0.144], [0.055, -0.144, 11.538]], "sites_fractional": [["Hf", 0.1105, 0.3591, 0.6315], ["Hf", 0.0049, 0.9924, 0.2141], ["Hf", 0.0895, 0.6607, 0.6475], ["Ta", 0.4539, 0.8656, 0.7323], ["Ta", 0.2312, 0.07, 0.0854], ["O", 0.7526, 0.2708, 0.5739], ["O", 0.306, 0.1524, 0.4149], ["Ta", 0.6029, 0.9103, 0.3829], ["O", 0.7633, 0.9774, 0.9176], ["O", 0.0551, 0.5036, 0.5363], ["O", 0.8784, 0.904, 0.1286], ["O", 0.4946, 0.5002, 0.1727], ["O", 0.5331, 0.0499, 0.4559], ["Hf", 0.6786, 0.2501, 0.1959], ["O", 0.8558, 0.1196, 0.7636], ["O", 0.6118, 0.8781, 0.7657], ["O", 0.7187, 0.6219, 0.1884], ["O", 0.6545, 0.8005, 0.03], ["O", 0.2922, 0.7855, 0.3549], ["O", 0.3772, 0.9006, 0.5701], ["O", 0.8961, 0.0514, 0.517], ["O", 0.3455, 0.3755, 0.3151], ["Hf", 0.5071, 0.4347, 0.3332], ["O", 0.2344, 0.118, 0.6534], ["Ta", 0.605, 0.1869, 0.5346], ["O", 0.3904, 0.3162, 0.9094], ["Ta", 0.2274, 0.2592, 0.3105], ["Ta", 0.2725, 0.4397, 0.8736], ["O", 0.9627, 0.8738, 0.3622], ["O", 0.5989, 0.5429, 0.9561], ["O", 0.6572, 0.083, 0.654], ["O", 0.1409, 0.4129, 0.2369], ["O", 0.3376, 0.9845, 0.1722], ["O", 0.148, 0.5148, 0.7421], ["O", 0.2853, 0.4458, 0.0504], ["Ta", 0.8138, 0.5032, 0.241], ["Ta", 0.8863, 0.8917, 0.5099], ["O", 0.8418, 0.8806, 0.6771], ["O", 0.4641, 0.7182, 0.646], ["O", 0.2821, 0.1012, 0.9341], ["Ta", 0.85, 0.2699, 0.7102], ["O", 0.3613, 0.8186, 0.8504], ["O", 0.6996, 0.0977, 0.1153], ["O", 0.2177, 0.7026, 0.5349], ["Ta", 0.2829, 0.0333, 0.5261], ["Ta", 0.4182, 0.4038, 0.5973], ["Ta", 0.1223, 0.7905, 0.3959], ["O", 0.1136, 0.3177, 0.4224], ["Ta", 0.7429, 0.9809, 0.7579], ["O", 0.9455, 0.6299, 0.742], ["O", 0.7331, 0.8634, 0.4627], ["Hf", 0.7062, 0.4126, 0.9607], ["O", 0.8855, 0.5687, 0.3739], ["O", 0.4365, 0.5364, 0.479], ["O", 0.9689, 0.264, 0.5806], ["O", 0.852, 0.5132, 0.9427], ["O", 0.1465, 0.1223, 0.2479], ["Ta", 0.2101, 0.7502, 0.9078], ["Ta", 0.1295, 0.5192, 0.1039], ["O", 0.7881, 0.3703, 0.1175], ["O", 0.2964, 0.2274, 0.1412], ["O", 0.3923, 0.4681, 0.7422], ["O", 0.9096, 0.3582, 0.3358], ["O", 0.9712, 0.3756, 0.7676], ["O", 0.6832, 0.4194, 0.3084], ["Hf", 0.427, 0.3442, 0.0937], ["O", 0.1306, 0.8654, 0.2456], ["Ta", 0.7348, 0.9367, 0.077], ["O", 0.2113, 0.3059, 0.7767], ["O", 0.9729, 0.5247, 0.1678], ["O", 0.1439, 0.7816, 0.7673], ["O", 0.7349, 0.3384, 0.8058], ["O", 0.2741, 0.3651, 0.5614], ["O", 0.0741, 0.0411, 0.0626], ["O", 0.4692, 0.2439, 0.6497], ["O", 0.2189, 0.8687, 0.0242], ["O", 0.4407, 0.7394, 0.1305], ["O", 0.2939, 0.6069, 0.8996], ["Ta", 0.0327, 0.4735, 0.3688], ["Hf", 0.8723, 0.2099, 0.4278], ["Hf", 0.341, 0.1755, 0.7932], ["O", 0.6465, 0.9179, 0.2342], ["O", 0.5161, 0.2731, 0.2397], ["O", 0.9086, 0.1156, 0.2892], ["O", 0.0971, 0.6321, 0.3469], ["O", 0.0096, 0.7762, 0.5401], ["O", 0.1079, 0.436, 0.9512], ["O", 0.4306, 0.033, 0.7489], ["Hf", 0.5799, 0.654, 0.0886], ["Hf", 0.2981, 0.811, 0.1794], ["O", 0.0701, 0.6524, 0.955], ["Hf", 0.386, 0.7135, 0.4962], ["O", 0.5921, 0.3011, 0.0385], ["Ta", 0.9848, 0.5321, 0.8617], ["O", 0.5438, 0.3397, 0.4835], ["O", 0.1568, 0.9527, 0.4798], ["O", 0.2068, 0.6563, 0.134], ["O", 0.5152, 0.7777, 0.3917], ["O", 0.7012, 0.1819, 0.3839]]}, "run_times": ["r²SCAN and HSE06 on the channel's crystal in our DFT code (8 atoms): 8 s on 16 vCPUs (Intel Xeon).", "melt, quench and vibrations of the glass with PET-MAD, 6 runs (99 atoms): 2,014 to 2,420 s each on 4 vCPUs (AMD EPYC).", "r²SCAN relaxation of the glass in our DFT code, 6 runs (99 atoms): 110 to 450 s each on 16 vCPUs (AMD EPYC, Intel Xeon).", "levels of the glass in our DFT code, once with HSE06 and twice with dielectric-dependent PBE0, 6 runs (99 atoms): 310 to 580 s each on 16 vCPUs (AMD EPYC, Intel Xeon).", "melt and quench of the insulator on the channel with PET-MAD, 10 runs (279 atoms): 1,137 to 3,322 s each on 16 vCPUs (AMD EPYC, Intel Xeon).", "r²SCAN relaxation of the stack in our DFT code, 10 runs (375 atoms): 276 to 710 s each on 16 vCPUs (AMD EPYC, Intel Xeon)."]}